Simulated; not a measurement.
{"formula": "NiS2", "space_group": "Pa-3", "property": "the paramagnet's gap, local moments and mass enhancement, from its d electrons' repulsion", "method": {"name": "DFT+DMFT, starting from the crystal as relaxed in r²SCAN", "program": "w2dynamics 1.1.5; Quantum ESPRESSO 7.5; TRIQS 4.0.2", "settings": {"double_counting": "following", "bands": "pbesol", "kelvin": 600, "anion_u": true}, "run_in": "PBEsol+DMFT at 600 K", "by_quantity": ["band gap, Sommerfeld coefficient: PBEsol+DMFT at 600 K, paramagnetic"], "in_general": "Dynamical mean-field theory solves open d shells' density–density repulsion by quantum Monte Carlo, without magnetic order, spin–orbit coupling or correlations between atoms. It starts from DFT, with a fixed U lowering anions' p levels. U is from linear response (±0.5 eV), and J 70% of the atom's. Gaps are mostly within 1 eV of measurement (Fe₂O₃'s is nearly doubled), γ within about threefold. Some Mott insulators stay metallic. This calculation starts from PBEsol's bands. In our tests its gaps on r²SCAN's and PBEsol's bands differed by up to about 0.8 eV, either way. On r²SCAN's its γ was lower in 9 of 10 metals, typically by 15%, and so further below measurement in 8. On r²SCAN's bands over a third of the high-spin oxides of Mn, Fe and Co didn't settle, and so got no values. On PBEsol's, the fluoride MnF₂'s gap is 2 to 4 eV too narrow. Quantum ESPRESSO gives the bands and U. TRIQS gives the orbitals and lattice sums, and w2dynamics the Monte Carlo, which TRIQS repeats. Our own scripts run the loop, fit the self-energy, and derive gaps, masses and γ.", "caveats": ["Peaks that lie over 1 eV away are rough, and may merge.", "A broad band may give none, though it holds many states. A lasting moment is the square root of the spin's correlation over an imaginary time of ħ/2kT.", "Hund's coupling, the double counting and the use of a U on anions were chosen here to suit measured gaps, masses and heat capacities, perhaps including this crystal's."]}, "notes": ["DFT+DMFT of the paramagnet at 600 K, by w2dynamics and TRIQS on Quantum ESPRESSO's PBEsol bands without spin. The p levels are lowered by a fixed U, from linear response in other compounds: 3 eV on S. The d shells have U from linear response and J at 70% of the free atom's: 8.8 and 0.93 eV for Ni."], "values": {"paramagnet's_state_by_DMFT_(insulator_semimetal_bad_metal_damped_metal_or_Fermi_liquid)": "Fermi liquid", "paramagnet's_gap_by_DMFT_in_eV": 0, "magnetic_ions'_share_of_the_states_at_the_poorer_edge_of_the_gap_by_DMFT_taken_as_0_if_there_is_no_gap_or_a_wide_band_sets_it_in_%": 0, "mass_enhancement_by_DMFT": 1.8, "electronic_heat_capacity_coefficient_γ_by_DMFT_per_formula_unit_in_mJ/(mol_K²)": 8.1, "paramagnet's_largest_lasting_local_moment_along_one_axis_by_DMFT_in_μB": 0.4, "largest_instantaneous_local_moment_along_one_axis_by_DMFT_in_μB": 1.12}, "structure": {"cell": {"a": 5.695}, "sites": [["Ni", "4a", 0, 0, 0], ["S", "8c", 0.3953, 0.3953, 0.3953]], "relaxed_in": "r²SCAN", "starting_structure": "a measured one from the Crystallography Open Database"}, "notes_on_the_results": {"notes": ["The paramagnet has no gap. Within a few kT of the Fermi level it has 0.73 states per eV per atom, against 0.93 in the bands. Its quasiparticles are 1.8 times as heavy as band electrons. Without that mass, but shifted by the self-energy and interpolated onto a finer mesh, their bands would have 0.62 states per eV per atom over about 0.1 eV at the Fermi level, or 1.9 per formula unit. With the mass, that gives a γ of 8.1 mJ/(mol K²) per formula unit, or 2.7 per atom, to which phonons would add. Those shifted bands' states are 52% Ni d, and the mass is the mean over them of each orbital's own, which is 1 − Im Σ/ω at the first Matsubara frequency, with 1 for the rest. With neither the mass nor the shift, the same sum gives 2.6 states per eV per formula unit, and a γ of 6.2. The quasiparticles are long-lived, with no lasting moment of over 1.0 μB, so it is a Fermi liquid. Their scattering rate, as a half-width, is 0.49 kT. Extrapolated to zero frequency, −Im Σ keeps 34% of its value at the first Matsubara frequency. They count as short-lived beyond 50%, if that rate is also over 0.5 kT.", "Ni's d shell holds 8.80 electrons with its share of the bonds (8.75 in the bands), and that number fluctuates by ±0.58. Electrons in each orbital, lowest level first, with its mass enhancement: t₂g 1.95 (1.6) × 2; t₂g 1.93 (1.6); eg 1.48 (2.7) × 2.", "Ni's moment is 1.12 μB at any instant, as a root mean square along one axis, and 0.44 μB of that lasts rather than being screened. Independent electrons with these occupations would have 0.96 μB at any instant. Its d states peak at about −1.2 and −0.2 eV from the Fermi level. Peaks that lie over 1 eV away are rough, and may merge. A broad band may give none, though it holds many states. A lasting moment is the square root of the spin's correlation over an imaginary time of ħ/2kT. In a Fermi liquid it shrinks on cooling, and under about 0.15 μB it can't be told from zero."]}, "run_times": {"this_calculation": ["Quantum ESPRESSO, DFPT@PBEsol linear-response Hubbard U with its ground state (12 atoms, 1 perturbed atom, coarse k- and q-meshes): 3.4 min on 16 vCPUs (AMD EPYC)."]}}